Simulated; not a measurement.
{"formula": "RbLiP2O6", "space_group": "Fdd2", "property": "spin–orbit splittings at the band edges", "method": {"name": "r²SCAN with spin–orbit coupling", "program": "dft", "known_error": "In our tests on 11 semiconductors with no atom heavier than tellurium, r²SCAN's split-off energies were typically 5% under the measured ones (in Carrier and Wei, arXiv:cond-mat/0403409), while its gaps are usually too narrow, and its spin splittings have had only one test against measurement (Sakano et al., arXiv:1205.3005)."}, "notes": ["The bands, and so the gap, were made self-consistent with spin–orbit coupling, with no atom moved.", "The remaining notes are on the crystal's structure and ground state.", "The gap in r²SCAN is typically 20 to 30% too narrow, by our tests."], "structure": {"cell": {"a": 18.474, "b": 19.194, "c": 13.001}, "sites": [["Rb", "16b", 0.0034, 0.1294, 0], ["Rb", "16b", 0.12, 0.2735, 0.7664], ["Li", "16b", 0.0226, 0.0908, 0.2735], ["Li", "16b", 0.1022, 0.0116, 0.7971], ["P", "16b", 0.0143, 0.3431, 0.9883], ["P", "16b", 0.0202, 0.3868, 0.2079], ["P", "16b", 0.0808, 0.2479, 0.2477], ["P", "16b", 0.1199, 0.4732, 0.7147], ["O", "16b", 0.0164, 0.304, 0.2285], ["O", "16b", 0.025, 0.3893, 0.8983], ["O", "16b", 0.0348, 0.391, 0.0857], ["O", "16b", 0.0487, 0.1792, 0.2235], ["O", "16b", 0.0512, 0.2743, 0.9937], ["O", "16b", 0.0532, 0.0855, 0.7292], ["O", "16b", 0.057, 0.4319, 0.6778], ["O", "16b", 0.0714, 0.1682, 0.5085], ["O", "16b", 0.0844, 0.4174, 0.2594], ["O", "16b", 0.0875, 0.259, 0.3704], ["O", "16b", 0.1013, 0.0201, 0.9461], ["O", "16b", 0.1086, 0.0296, 0.2916]], "relaxed_in": "r²SCAN", "starting_structure": "a measured one from the Crystallography Open Database"}, "values": {"r²SCAN_gap_without_the_coupling_eV": 6.07, "r²SCAN_gap_with_the_coupling_eV": 6.07, "valence_top_at": "Γ", "conduction_bottom_at": "Γ", "valence_spin_splitting_meV": 0, "valence_spin_splitting_coefficient_α_eV_Å": "under 0.05", "conduction_spin_splitting_meV": 0, "conduction_spin_splitting_coefficient_α_eV_Å": "under 0.05"}, "ground_state": {"method": "r²SCAN", "program": "dft", "energy_above_hull_meV_per_atom": 0, "magnetic_order": "none"}, "notes_on_the_results": {"notes": ["Without the coupling, neither edge is a threefold level that lies clear of the other bands, so no split-off energy is given.", "Spins at the valence edge: the band's two branches lie within 1 meV of each other. Near Γ they have no splitting that is linear in k, or one with a coefficient under 0.05 eV Å.", "Spins at the conduction edge: the band's two branches lie within 1 meV of each other. Near Γ they have no splitting that is linear in k, or one with a coefficient under 0.05 eV Å."]}, "run_times": {"this_property": ["r²SCAN+SOC single point with band energies (80 atoms, 2×2×2 k-mesh, with a search for the band edges over many further k-points): 5.6 min on 16 vCPUs (AMD EPYC)."]}}